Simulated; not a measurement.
{"series": "Loss of Cl from MoClₙ(OH)₅₋ₙ as a radical, in the gas", "what_changes": "the number of Cl ligands, n", "about": "These values are gathered from the members' own records, and the series may have further members that aren't given here. A pair of members is compared in the methods that have both. The methods disagree on it if two put it in opposite orders, each by more than any stated margin, and it's otherwise too close to tell if one is within that margin. Signs are counted likewise. A percentage is null where the mean size is within the margin. Agreement between methods doesn't show that they're right.", "quantities": [{"quantity": "the reaction's enthalpy at 298 K, in kJ/mol", "methods_and_checks": ["Single points, in Gaussian bases, on PBE0-D3(BJ) structures, with shared vibrational and spin–orbit terms. CCSD(T) is in a triple-zeta basis, with MP2's correction to quadruple zeta. A member may never have been made. The check that follows covers only the members that are marked as within it. On 30 measured transition metals' bond enthalpies (nearly all to F, Cl or methyl, and none of them to Zr or Hf), ωB97M-V is off by a mean of 18 kJ/mol (4.8%), and passes the marks that were set beforehand."], "members": [{"member": "MoCl(OH)4", "note": "It's within the check.", "ωB97M-V": 311.6, "PBE0-D3(BJ)": 320.6, "r²SCAN-D4": 347.8, "ωB97M(2)": 326.6, "CCSD(T)": 315.1}, {"member": "MoCl2(OH)3", "note": "It's within the check.", "ωB97M-V": 251.2, "PBE0-D3(BJ)": 262.3, "r²SCAN-D4": 290.2, "ωB97M(2)": 267.6, "CCSD(T)": 256.0}, {"member": "MoCl3(OH)2", "note": "It's within the check.", "ωB97M-V": 230.9, "PBE0-D3(BJ)": 242.9, "r²SCAN-D4": 268.8, "ωB97M(2)": 247.9, "CCSD(T)": 236.1}, {"member": "MoCl4(OH)", "note": "It's within the check.", "ωB97M-V": 201.0, "PBE0-D3(BJ)": 217.0, "r²SCAN-D4": 242.6, "ωB97M(2)": 221.7, "CCSD(T)": 210.7}, {"member": "MoCl5", "note": "It's within the check.", "ωB97M-V": 165.0, "PBE0-D3(BJ)": 181.7, "r²SCAN-D4": 204.3, "ωB97M(2)": 185.4, "CCSD(T)": 174.6}], "agreement": {"margin": 4.0, "all methods": {"on_each_member's_sign": {"agree": 5, "disagree": 0}, "on_each_pair's_order": {"agree": 10, "disagree": 0}}, "PBE0-D3(BJ) against ωB97M-V": {"on_each_member's_sign": {"agree": 5, "disagree": 0}, "on_each_pair's_order": {"agree": 10, "disagree": 0}, "mean_difference": 13.0, "mean_absolute_difference_as_percent_of_the_mean_size": 5.6, "mean_absolute_difference_in_changes_between_members_as_percent_of_their_mean_size": 5.9}, "r²SCAN-D4 against ωB97M-V": {"on_each_member's_sign": {"agree": 5, "disagree": 0}, "on_each_pair's_order": {"agree": 10, "disagree": 0}, "mean_difference": 38.8, "mean_absolute_difference_as_percent_of_the_mean_size": 16.7, "mean_absolute_difference_in_changes_between_members_as_percent_of_their_mean_size": 3.6}, "ωB97M(2) against ωB97M-V": {"on_each_member's_sign": {"agree": 5, "disagree": 0}, "on_each_pair's_order": {"agree": 10, "disagree": 0}, "mean_difference": 17.9, "mean_absolute_difference_as_percent_of_the_mean_size": 7.7, "mean_absolute_difference_in_changes_between_members_as_percent_of_their_mean_size": 4.5}, "CCSD(T) against ωB97M-V": {"on_each_member's_sign": {"agree": 5, "disagree": 0}, "on_each_pair's_order": {"agree": 10, "disagree": 0}, "mean_difference": 6.56, "mean_absolute_difference_as_percent_of_the_mean_size": 2.8, "mean_absolute_difference_in_changes_between_members_as_percent_of_their_mean_size": 5.0}}}, {"quantity": "the length of the bond that breaks, in Å", "methods_and_checks": ["Relaxed in PBE0-D3(BJ), in the DFT code. On 33 measured gas-phase bond lengths, PBE0-D3(BJ) is off by a mean of 0.009 Å (0.5%), and passes the marks that were set beforehand."], "members": [{"member": "MoCl(OH)4", "PBE0-D3(BJ)": 2.413}, {"member": "MoCl2(OH)3", "PBE0-D3(BJ)": 2.407}, {"member": "MoCl3(OH)2", "PBE0-D3(BJ)": 2.376}, {"member": "MoCl4(OH)", "PBE0-D3(BJ)": 2.321}, {"member": "MoCl5", "PBE0-D3(BJ)": 2.291}]}]}